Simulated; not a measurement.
{"formula": "Mn3CoAsP3", "space_group": "Pm", "property": "orbital make-up of the electronic states", "method": {"name": "r²SCAN, with Löwdin's projections of the states", "program": "our DFT code", "known_error": "In our tests on 61 crystals, our DFT code and VASP agreed within 0.05 eV on a centre and 1 point on a share nine times in ten, but another choice of orbitals often changes a share by 10 to 60% of itself, and typically moves a centre by 0.1 eV, or by 0.3 for an early metal's d and 0.7 for a metal's p."}, "notes": ["Our DFT code projects the states on free atoms' orbitals, made orthogonal by Löwdin's method, and our own script averages over energy, so counts and shares are approximate.", "A shell's centre is the mean energy of the middle 80% of its filled states, over all its element's atoms, and its marks are the means around their 10% and 90% points. Its count includes its share of the bonds, so a formally empty shell has one too.", "Energies are from the Fermi level, and states are counted down to −12 eV, or −17 for As 4s, As 4p and P 3p. A shell may have gaps between its marks, so its centre is a mean and needn't be a level. Weight in a distant band can pull a mark far out, and the centre too.", "Densities of states are of both spins, and are converged to about 5%, except beside narrow peaks and in dips. Those at the Fermi level are averaged over about 0.1 eV, so beside a steep edge they take in its tail.", "The rest of the states lies in shells that aren't named, such as most elements' outer s, or in no orbital, as between the atoms. Most metals' empty p shells aren't projected on, so their neighbours' counts and shares take in part of that weight.", "The remaining notes are on the crystal's structure and ground state.", "r²SCAN puts the magnetic metals Cr, Fe and Co too low in energy beside many of their compounds, so one that has been made can seem unstable, most of all where that element is among its competing phases.", "r²SCAN can give a metal moments that are too large, or that the real one lacks, and can choose the wrong order."], "values": {"filled_shells": {"Mn 3d": {"electrons_per_atom": 5.9, "centre_eV": -2.67, "lower_mark_eV": -5.3, "upper_mark_eV": -0.8}, "Co 3d": {"electrons_per_atom": 8.0, "centre_eV": -2.3, "lower_mark_eV": -4.7, "upper_mark_eV": -0.8}, "As 4s": {"electrons_per_atom": 1.6, "centre_eV": -12.04, "lower_mark_eV": -14.0, "upper_mark_eV": -7.3}, "As 4p": {"electrons_per_atom": 3.6, "centre_eV": -4.56, "lower_mark_eV": -7.9, "upper_mark_eV": -1.8}, "P 3p": {"electrons_per_atom": 3.7, "centre_eV": -4.76, "lower_mark_eV": -7.7, "upper_mark_eV": -2.1}}, "states_at_the_fermi_level_per_eV_per_atom": 0.25, "mean_states_per_eV_per_atom_in_ranges_from_the_fermi_level": {"−1.5 to 0 eV": 0.7, "−0.3 to 0 eV": 0.39, "0 to 0.3 eV": 0.39, "0 to 1.5 eV": 0.54}, "shares_at_the_fermi_level_percent": {"Mn 3d": 58, "Co 3d": 16, "P 3p": 12, "As 4p": 6, "the rest": 8}, "states_at_the_fermi_level_per_eV_per_atom_of_its_element": {"Mn 3d": 0.39, "Co 3d": 0.32, "As 4s": 0.01, "As 4p": 0.12, "P 3p": 0.08}}, "structure": {"cell": {"a": 5.264, "b": 3.31, "c": 5.876, "beta": 90.6}, "sites": [["Mn", "1a", 0, 0, 0], ["Mn", "1a", 0.4825, 0, 0.9097], ["Mn", "1b", 0.0007, 0.5, 0.3831], ["Co", "1b", 0.4853, 0.5, 0.4899], ["As", "1a", 0.7917, 0, 0.6165], ["P", "1a", 0.3059, 0, 0.2822], ["P", "1b", 0.1934, 0.5, 0.7686], ["P", "1b", 0.6857, 0.5, 0.1311]], "relaxed_in": "r²SCAN", "starting_structure": "a calculated one, made by putting other elements into a structure from the Materials Project or the Crystallography Open Database and relaxing it with the learned potential PET-OMat"}, "ground_state": {"method": "r²SCAN", "program": "our DFT code", "energy_above_hull_meV_per_atom": 76, "magnetic_order": "antiferromagnetic"}, "notes_on_the_results": {"notes": ["Within 1.5 eV of the Fermi level the density of states, per eV and atom and averaged over about 0.1 eV, is highest (1.11) at −1.10 eV. Within 1.5 eV of the Fermi level it is lowest (0.24) at +0.05 eV."]}, "run_times": {"this_property": ["Our DFT code, r²SCAN single point with density of states (16 atoms, 275 k-points, 1,620-point k-mesh for the density of states, spin-polarised): 2.8 min on 16 vCPUs (Intel Xeon)."]}}